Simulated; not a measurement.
{"material": "amorphous GeO₂ on monolayer MoSe₂", "family": "amorphous insulators on monolayer channels", "design": {"channel": "MoSe2", "host": "Ge", "guest": null, "share": 0.4, "nitrogen": 0}, "what": "one periodic stack of amorphous GeO₂ and monolayer MoSe₂, with two interfaces", "formula": "Mo12Ge45H8O94Se24", "method": "A stack is periodic, with one perfect trigonal prismatic sheet of 12 formula units between the two faces of a film of the insulator. The film was melted and quenched alone by the learned potential PET-MAD, with every mass set to 25 u, and four hydrogens on each face, which extra anions balance (two H₂O in an oxide). Restraints kept it within 21 Å, the anions apart, and each hydrogen on an anion near its face. That potential, with D3's dispersion, laid the sheet on the film and set the stack's height. Then r²SCAN+rVV10 relaxed its atoms for up to about eight steps at Γ, and r²SCAN at one other k-point lined up the sheet and the film's middle by the potentials at their atoms. The insulator's edges are medians over 6 cells of the glass alone, which PET-MAD quenched and r²SCAN relaxed. They are from PBE0 with 1/ε∞ of exact exchange, in one snapshot of PET-MAD's zero-point and 300 K vibrations. The sheet is cut from the 2H crystal, as r²SCAN+rVV10 relaxes that. Its edges are the free sheet's in HSE06, each moved as spin–orbit coupling moves r²SCAN's. The code is our DFT code, but for the crystal, the spin–orbit shifts and the glass's ε∞, which are VASP's.", "check_against_measurements": {"summary": "This method failed its check, against 20 barriers for holes by photoemission on MoS₂ and WS₂ of one or more layers. A change of insulator was 1.31 eV off (root mean square), where 0.5 was allowed and predicting no change gives 1.28. The values were 1.0 eV off, and the worst, one each of TiO₂ and ZnO, 2.5 eV. Three changes of channel on silica were 0.95 eV off, against 0.57. Six conduction edges by internal photoemission were from 0.4 eV too low to 1.4 eV too high. These figures are from before hydrogen was tethered to the anions in the melt. The channel's gap, which the barrier for electrons subtracts, is unchecked, as are the density, the permittivity and the bonds.", "properties": {}}, "caveats": ["The barriers rest on the dipoles of the film's faces, which the potential and the assumed amount of hydrogen set, and the standard errors leave that out. The potential feels no long-range field, and nothing keeps a film unpolarised. So a stack's barriers are for the film's middle, between faces whose own can differ by 2 eV. An insulator that is grown on a sheet may meet it quite differently, and its screening of the sheet's gap isn't included.", "A stack has a gap if r²SCAN gives it over 0.3 eV at its one k-point. The others are averaged in, and the mean is unsound if they are the majority.", "By our own rule, a cell is partly crystallised if its cations' strongest Bragg peak is over half a perfect crystal's. Glassy ones have 0.15 to 0.4 of it, and some lie between.", "The hybrid's gaps of these glasses can miss those of real films by about 2 eV either way. Silica's is 9.9 eV against a measured 8.9 (Afanas'ev and Stesmans, 2000).", "The quick quench leaves defects in some films, such as molecules of water, or silicon with under four anions."], "this_stack": {"electron_barrier_ev": 0.402, "hole_barrier_ev": 4.444, "r2scan_gap_at_one_k_point_ev": 1.568}, "mean_of_all_stacks": {"electron_barrier_ev": 0.182, "hole_barrier_ev": 4.664, "percent_with_a_gap": 81.25}, "partly_crystallised": false, "strongest_bragg_peak_of_the_cations": 0.222, "closest_pair_across_without_hydrogen": {"atoms": "Se–O", "angstrom": 3.04}, "hydrogens_on_no_anion": 0, "oxygens_with_two_or_more_hydrogens": 0, "quench_ps": 14.7, "structure_from_learned_potential": {"lattice_angstrom": [[11.46, 0.0, 0.0], [-5.73, 9.924, 0.0], [0.0, 0.0, 29.07]], "sites_fractional": [["Mo", 0.1898, 0.6678, 0.0556], ["Se", 0.8575, 0.335, 0.9983], ["Se", 0.8555, 0.3344, 0.1124], ["Mo", 0.3566, 0.0013, 0.0552], ["Se", 0.0237, 0.6678, 0.9982], ["Se", 0.0227, 0.6684, 0.1122], ["Mo", 0.1897, 0.1678, 0.0554], ["Se", 0.8567, 0.8344, 0.998], ["Se", 0.8574, 0.8365, 0.1116], ["Mo", 0.3583, 0.5017, 0.0565], ["Se", 0.0237, 0.1691, 0.9985], ["Se", 0.0217, 0.1664, 0.1121], ["Mo", 0.524, 0.8349, 0.055], ["Se", 0.1923, 0.5014, 0.0001], ["Se", 0.1897, 0.5011, 0.113], ["Mo", 0.5244, 0.3347, 0.0552], ["Se", 0.1901, 0.0016, 0.9983], ["Se", 0.1897, 0.0012, 0.1124], ["Mo", 0.6907, 0.6683, 0.0554], ["Se", 0.3572, 0.3355, 0.9989], ["Se", 0.3577, 0.3336, 0.1123], ["Mo", 0.8562, 0.0017, 0.0547], ["Se", 0.5231, 0.6673, 0.9987], ["Se", 0.5256, 0.6701, 0.1128], ["Mo", 0.69, 0.1681, 0.055], ["Se", 0.356, 0.8342, 0.9982], ["Se", 0.3574, 0.8344, 0.1114], ["Mo", 0.8567, 0.5011, 0.0552], ["Se", 0.5231, 0.1679, 0.9981], ["Se", 0.5234, 0.1676, 0.1122], ["Mo", 0.0235, 0.8348, 0.0551], ["Se", 0.6905, 0.5017, 0.9983], ["Se", 0.6904, 0.5012, 0.112], ["Mo", 0.0227, 0.3341, 0.0559], ["Se", 0.6892, 0.0015, 0.9977], ["Se", 0.6905, 0.0019, 0.1117], ["Ge", 0.4701, 0.9769, 0.2511], ["Ge", 0.5975, 0.9311, 0.7896], ["Ge", 0.0692, 0.1344, 0.8626], ["O", 0.4153, 0.864, 0.2977], ["O", 0.7514, 0.9351, 0.3922], ["O", 0.8553, 0.1079, 0.4733], ["O", 0.274, 0.1187, 0.5791], ["O", 0.7263, 0.0878, 0.3193], ["O", 0.4661, 0.9672, 0.7929], ["Ge", 0.7059, 0.3026, 0.4397], ["Ge", 0.3003, 0.3947, 0.4458], ["O", 0.2603, 0.906, 0.6319], ["O", 0.2554, 0.7825, 0.3795], ["O", 0.8842, 0.1911, 0.2385], ["Ge", 0.7859, 0.1608, 0.5159], ["Ge", 0.5163, 0.608, 0.4662], ["O", 0.2527, 0.9471, 0.8427], ["O", 0.1874, 0.3306, 0.6055], ["O", 0.6649, 0.4864, 0.28], ["O", 0.3311, 0.241, 0.2826], ["O", 0.7678, 0.2931, 0.4938], ["O", 0.2048, 0.6409, 0.6137], ["O", 0.6484, 0.3621, 0.7688], ["O", 0.0013, 0.3896, 0.6425], ["Ge", 0.8153, 0.9762, 0.7163], ["Ge", 0.1483, 0.5252, 0.6687], ["O", 0.0177, 0.0317, 0.4323], ["O", 0.3958, 0.5987, 0.5771], ["Ge", 0.3464, 0.4728, 0.6183], ["O", 0.482, 0.0016, 0.8924], ["Ge", 0.2937, 0.876, 0.431], ["O", 0.4923, 0.4706, 0.8074], ["O", 0.3931, 0.559, 0.4209], ["O", 0.4438, 0.3741, 0.7033], ["Ge", 0.3119, 0.0777, 0.6327], ["O", 0.0351, 0.8549, 0.7039], ["O", 0.7075, 0.0542, 0.8312], ["O", 0.9545, 0.1903, 0.877], ["Ge", 0.8075, 0.6181, 0.4409], ["Ge", 0.9534, 0.864, 0.653], ["O", 0.3069, 0.2698, 0.4137], ["O", 0.1089, 0.7151, 0.5558], ["O", 0.1077, 0.2702, 0.2961], ["Ge", 0.5098, 0.8698, 0.4996], ["O", 0.0709, 0.4282, 0.7245], ["O", 0.8974, 0.2298, 0.5628], ["O", 0.0879, 0.1749, 0.532], ["Ge", 0.7566, 0.4223, 0.7221], ["Ge", 0.2945, 0.2318, 0.7212], ["O", 0.0928, 0.6578, 0.8539], ["O", 0.6285, 0.0162, 0.5287], ["O", 0.9065, 0.1304, 0.6873], ["O", 0.9688, 0.9583, 0.8583], ["O", 0.9092, 0.5657, 0.2292], ["Ge", 0.4065, 0.1947, 0.4122], ["O", 0.7928, 0.9132, 0.2638], ["O", 0.1803, 0.1688, 0.9085], ["O", 0.4543, 0.9117, 0.4492], ["Ge", 0.9381, 0.9159, 0.2859], ["Ge", 0.0418, 0.7159, 0.7257], ["Ge", 0.2646, 0.6244, 0.5581], ["O", 0.2518, 0.9778, 0.3166], ["O", 0.161, 0.229, 0.8159], ["O", 0.9381, 0.2207, 0.7776], ["Ge", 0.1223, 0.7454, 0.617], ["O", 0.6168, 0.9887, 0.2296], ["O", 0.8071, 0.8565, 0.6763], ["O", 0.1291, 0.3312, 0.4553], ["O", 0.9495, 0.4158, 0.3042], ["O", 0.6599, 0.9585, 0.7334], ["O", 0.5035, 0.1376, 0.268], ["O", 0.4921, 0.2173, 0.844], ["O", 0.4765, 0.2158, 0.357], ["Ge", 0.3884, 0.1414, 0.3072], ["O", 0.9785, 0.9785, 0.341], ["O", 0.3557, 0.7765, 0.5289], ["Ge", 0.055, 0.7746, 0.5097], ["O", 0.5421, 0.7607, 0.8026], ["O", 0.2302, 0.1078, 0.6789], ["O", 0.3055, 0.5297, 0.6701], ["O", 0.0721, 0.0238, 0.25], ["O", 0.8782, 0.7557, 0.4022], ["Ge", 0.0588, 0.4917, 0.8504], ["Ge", 0.7746, 0.0976, 0.3771], ["O", 0.0615, 0.9259, 0.5221], ["O", 0.8895, 0.6596, 0.494], ["Ge", 0.7972, 0.6166, 0.25], ["O", 0.293, 0.0258, 0.4229], ["O", 0.0984, 0.4675, 0.9063], ["O", 0.1373, 0.4707, 0.5348], ["O", 0.3549, 0.1914, 0.7702], ["Ge", 0.0088, 0.327, 0.2699], ["O", 0.099, 0.6574, 0.6773], ["Ge", 0.1757, 0.197, 0.2591], ["O", 0.1358, 0.7128, 0.2875], ["Ge", 0.1179, 0.3268, 0.777], ["O", 0.0049, 0.7988, 0.7944], ["O", 0.195, 0.272, 0.205], ["O", 0.4002, 0.4564, 0.4966], ["O", 0.8847, 0.3685, 0.8406], ["O", 0.4798, 0.4404, 0.6138], ["O", 0.6983, 0.4552, 0.6703], ["O", 0.4838, 0.1955, 0.6414], ["O", 0.1004, 0.4741, 0.2345], ["O", 0.5403, 0.2661, 0.4503], ["O", 0.8922, 0.5722, 0.7417], ["O", 0.6882, 0.1693, 0.404], ["Ge", 0.7577, 0.0451, 0.2651], ["O", 0.5834, 0.7697, 0.4885], ["Ge", 0.9997, 0.1737, 0.4391], ["Ge", 0.93, 0.2924, 0.6934], ["O", 0.6422, 0.5786, 0.4478], ["O", 0.1538, 0.7739, 0.4642], ["Ge", 0.4305, 0.0409, 0.8407], ["O", 0.8957, 0.7485, 0.2878], ["O", 0.8796, 0.9533, 0.7684], ["O", 0.3444, 0.9225, 0.2089], ["O", 0.5281, 0.6259, 0.8861], ["O", 0.1809, 0.7533, 0.7615], ["O", 0.0105, 0.9992, 0.614], ["O", 0.8007, 0.4703, 0.4194], ["Ge", 0.576, 0.6398, 0.8283], ["Ge", 0.0259, 0.556, 0.2655], ["O", 0.7415, 0.6773, 0.2046], ["O", 0.9616, 0.7378, 0.621], ["Ge", 0.0759, 0.3082, 0.5598], ["Ge", 0.2623, 0.8307, 0.3231], ["Ge", 0.8609, 0.2056, 0.831], ["O", 0.1801, 0.2864, 0.7284], ["O", 0.7824, 0.2868, 0.7109], ["Ge", 0.8954, 0.8551, 0.8106], ["Ge", 0.1055, 0.0528, 0.5625], ["O", 0.166, 0.4721, 0.8114], ["Ge", 0.5291, 0.3636, 0.6551], ["Ge", 0.8971, 0.9152, 0.3939], ["O", 0.9468, 0.2075, 0.3859], ["Ge", 0.4999, 0.3216, 0.797], ["O", 0.7498, 0.706, 0.8255], ["Ge", 0.146, 0.7936, 0.8162], ["H", 0.6513, 0.3988, 0.272], ["H", 0.2361, 0.3686, 0.2076], ["H", 0.2823, 0.827, 0.2114], ["H", 0.7299, 0.7505, 0.2159], ["H", 0.2666, 0.1872, 0.8966], ["H", 0.0607, 0.3715, 0.9107], ["H", 0.5763, 0.0288, 0.8903], ["H", 0.4312, 0.5804, 0.8887]]}, "structure_after_r2scan": {"lattice_angstrom": [[11.46, 0.0, 0.0], [-5.73, 9.924, 0.0], [0.0, 0.0, 29.07]], "sites_fractional": [["Mo", 0.2163, 0.6291, 0.0568], ["Se", 0.8838, 0.2965, 0.0004], ["Se", 0.8836, 0.2973, 0.1149], ["Mo", 0.3831, 0.9636, 0.0568], ["Se", 0.0501, 0.6299, 0.9997], ["Se", 0.0512, 0.6306, 0.1143], ["Mo", 0.2164, 0.1299, 0.0571], ["Se", 0.8833, 0.7964, 1.0], ["Se", 0.8848, 0.7967, 0.1145], ["Mo", 0.3843, 0.4632, 0.0577], ["Se", 0.0483, 0.1294, 0.0007], ["Se", 0.0489, 0.1283, 0.1146], ["Mo", 0.551, 0.797, 0.0572], ["Se", 0.218, 0.4619, 0.0008], ["Se", 0.2172, 0.4639, 0.1145], ["Mo", 0.5509, 0.2973, 0.0573], ["Se", 0.2167, 0.9639, 0.9995], ["Se", 0.2164, 0.9637, 0.1141], ["Mo", 0.7175, 0.6302, 0.0575], ["Se", 0.3839, 0.2969, 0.0002], ["Se", 0.384, 0.2959, 0.1145], ["Mo", 0.8827, 0.9624, 0.0574], ["Se", 0.5506, 0.6299, 0.0005], ["Se", 0.5508, 0.6305, 0.1145], ["Mo", 0.7174, 0.1299, 0.0576], ["Se", 0.3835, 0.7962, 0.9998], ["Se", 0.3831, 0.7959, 0.1134], ["Mo", 0.884, 0.4637, 0.0573], ["Se", 0.5515, 0.1309, 0.0004], ["Se", 0.5499, 0.1297, 0.1144], ["Mo", 0.0507, 0.7969, 0.0569], ["Se", 0.7175, 0.464, 0.0002], ["Se", 0.7175, 0.4636, 0.1147], ["Mo", 0.0499, 0.2962, 0.0579], ["Se", 0.717, 0.9634, 0.0], ["Se", 0.7172, 0.9631, 0.1148], ["Ge", 0.4484, 0.9713, 0.2491], ["Ge", 0.5938, 0.9381, 0.7937], ["Ge", 0.0646, 0.1284, 0.8646], ["O", 0.4079, 0.8727, 0.2994], ["O", 0.7424, 0.9526, 0.3883], ["O", 0.8454, 0.1187, 0.4723], ["O", 0.264, 0.1303, 0.5787], ["O", 0.7308, 0.1126, 0.314], ["O", 0.4673, 0.981, 0.7942], ["Ge", 0.6988, 0.3159, 0.4368], ["Ge", 0.2916, 0.405, 0.4449], ["O", 0.247, 0.9161, 0.6315], ["O", 0.2607, 0.7996, 0.3821], ["O", 0.8678, 0.1943, 0.2284], ["Ge", 0.7778, 0.1737, 0.5147], ["Ge", 0.5054, 0.6186, 0.4667], ["O", 0.2444, 0.9518, 0.8387], ["O", 0.1828, 0.3405, 0.6048], ["O", 0.6902, 0.4725, 0.2788], ["O", 0.3041, 0.2415, 0.2904], ["O", 0.7582, 0.3037, 0.4911], ["O", 0.1963, 0.6536, 0.6126], ["O", 0.6396, 0.3655, 0.7679], ["O", 0.9967, 0.3966, 0.6393], ["Ge", 0.8135, 0.9881, 0.7172], ["Ge", 0.1384, 0.536, 0.6676], ["O", 0.005, 0.0419, 0.4301], ["O", 0.3887, 0.6105, 0.5761], ["Ge", 0.3394, 0.485, 0.6177], ["O", 0.4703, 0.0049, 0.8918], ["Ge", 0.2878, 0.8923, 0.4324], ["O", 0.4861, 0.478, 0.8073], ["O", 0.383, 0.5716, 0.4215], ["O", 0.4329, 0.386, 0.7022], ["Ge", 0.2994, 0.0879, 0.6326], ["O", 0.0276, 0.8627, 0.7029], ["O", 0.7103, 0.0538, 0.8341], ["O", 0.9579, 0.1937, 0.8794], ["Ge", 0.7969, 0.6321, 0.4394], ["Ge", 0.9442, 0.8731, 0.6527], ["O", 0.3027, 0.2855, 0.4111], ["O", 0.0968, 0.7265, 0.555], ["O", 0.0775, 0.2707, 0.2901], ["Ge", 0.5022, 0.8838, 0.5006], ["O", 0.0606, 0.442, 0.7218], ["O", 0.8866, 0.2453, 0.562], ["O", 0.0725, 0.185, 0.5333], ["Ge", 0.7477, 0.4291, 0.7212], ["Ge", 0.286, 0.243, 0.721], ["O", 0.0888, 0.6617, 0.8525], ["O", 0.6233, 0.0284, 0.5296], ["O", 0.8988, 0.1413, 0.6874], ["O", 0.9547, 0.9545, 0.8569], ["O", 0.931, 0.6125, 0.2236], ["Ge", 0.3972, 0.2045, 0.4104], ["O", 0.7791, 0.9215, 0.2617], ["O", 0.1794, 0.1445, 0.9068], ["O", 0.4491, 0.933, 0.4517], ["Ge", 0.9248, 0.9246, 0.2834], ["Ge", 0.0319, 0.7231, 0.7255], ["Ge", 0.2574, 0.6362, 0.5577], ["O", 0.2307, 0.9727, 0.3167], ["O", 0.1583, 0.2287, 0.8185], ["O", 0.9335, 0.2287, 0.7803], ["Ge", 0.1104, 0.7548, 0.6161], ["O", 0.599, 0.9925, 0.2274], ["O", 0.7996, 0.8672, 0.6765], ["O", 0.1209, 0.3389, 0.4553], ["O", 0.9195, 0.4174, 0.2901], ["O", 0.6571, 0.9582, 0.7375], ["O", 0.4687, 0.1293, 0.2633], ["O", 0.4843, 0.2255, 0.8437], ["O", 0.4612, 0.208, 0.3555], ["Ge", 0.366, 0.137, 0.3062], ["O", 0.9679, 0.9908, 0.3383], ["O", 0.3471, 0.7903, 0.5295], ["Ge", 0.0458, 0.7882, 0.5089], ["O", 0.5269, 0.7675, 0.8095], ["O", 0.218, 0.1192, 0.6787], ["O", 0.2966, 0.5425, 0.6686], ["O", 0.0585, 0.0311, 0.2474], ["O", 0.8611, 0.7669, 0.3998], ["Ge", 0.0562, 0.4955, 0.853], ["Ge", 0.7706, 0.1163, 0.3722], ["O", 0.0536, 0.9404, 0.5211], ["O", 0.8806, 0.6763, 0.4922], ["Ge", 0.7958, 0.6214, 0.2498], ["O", 0.2818, 0.0401, 0.4264], ["O", 0.1056, 0.4827, 0.9085], ["O", 0.1295, 0.4818, 0.535], ["O", 0.3495, 0.2007, 0.7686], ["Ge", 0.9905, 0.3337, 0.2592], ["O", 0.0847, 0.665, 0.6754], ["Ge", 0.1616, 0.2034, 0.2585], ["O", 0.1189, 0.6924, 0.3005], ["Ge", 0.1121, 0.3248, 0.782], ["O", 0.0005, 0.8005, 0.7921], ["O", 0.2042, 0.2817, 0.2047], ["O", 0.3901, 0.465, 0.4962], ["O", 0.8817, 0.3699, 0.8457], ["O", 0.4738, 0.4541, 0.6133], ["O", 0.6883, 0.4634, 0.6699], ["O", 0.4716, 0.2048, 0.6416], ["O", 0.0982, 0.4876, 0.2288], ["O", 0.5338, 0.2805, 0.4474], ["O", 0.8814, 0.5794, 0.7407], ["O", 0.6835, 0.1871, 0.3995], ["Ge", 0.7465, 0.055, 0.2597], ["O", 0.5716, 0.7804, 0.4891], ["Ge", 0.9889, 0.1848, 0.4376], ["Ge", 0.9245, 0.3042, 0.6915], ["O", 0.6315, 0.589, 0.4491], ["O", 0.1462, 0.7866, 0.4644], ["Ge", 0.4218, 0.0496, 0.841], ["O", 0.8819, 0.7579, 0.2878], ["O", 0.9014, 0.9771, 0.7651], ["O", 0.3112, 0.8878, 0.2121], ["O", 0.5522, 0.6303, 0.8866], ["O", 0.1741, 0.7548, 0.7591], ["O", 0.0025, 0.0095, 0.6142], ["O", 0.7928, 0.4855, 0.418], ["Ge", 0.574, 0.648, 0.8272], ["Ge", 0.0276, 0.5727, 0.2598], ["O", 0.7012, 0.654, 0.2105], ["O", 0.9495, 0.7473, 0.6197], ["Ge", 0.0651, 0.3205, 0.5615], ["Ge", 0.2536, 0.833, 0.3246], ["Ge", 0.8591, 0.2078, 0.8351], ["O", 0.1739, 0.2997, 0.7307], ["O", 0.7746, 0.2953, 0.7083], ["Ge", 0.894, 0.8634, 0.8061], ["Ge", 0.0954, 0.0648, 0.5624], ["O", 0.1591, 0.4751, 0.812], ["Ge", 0.5195, 0.3739, 0.6545], ["Ge", 0.8853, 0.9284, 0.3908], ["O", 0.941, 0.2252, 0.3848], ["Ge", 0.4929, 0.3293, 0.7967], ["O", 0.7413, 0.7136, 0.8101], ["Ge", 0.1424, 0.7954, 0.8142], ["H", 0.7378, 0.4266, 0.2888], ["H", 0.2824, 0.3709, 0.2066], ["H", 0.3319, 0.8531, 0.1847], ["H", 0.7047, 0.7381, 0.2181], ["H", 0.2665, 0.2219, 0.9], ["H", 0.0655, 0.3882, 0.9165], ["H", 0.5147, 0.0778, 0.9137], ["H", 0.5224, 0.6886, 0.8996]]}, "definitions": "The barrier for holes is the channel's valence edge less the insulator's, and that for electrons is the insulator's conduction edge less the channel's. By our own rule, the glass's valence edge passes over one filled level for every 20 anions, which in oxides usually puts it 0.2 to 0.7 eV under the highest, and with nitrogen can put it further. Its conduction edge passes over up to as many empty levels that are spread over fewer than ten atoms.", "run_times": ["r²SCAN and HSE06 on the channel in our DFT code, 2 runs (3 to 12 atoms): 10 to 58 s each on 16 vCPUs (AMD EPYC).", "melt, quench and vibrations of the glass with PET-MAD, 6 runs (114 atoms): 2,234 to 2,953 s each on 4 vCPUs (AMD EPYC).", "r²SCAN relaxation of the glass in our DFT code, 6 runs (114 atoms): 148 to 634 s each on 16 vCPUs (AMD EPYC, Intel Xeon).", "levels of the glass in our DFT code, once with HSE06 and twice with dielectric-dependent PBE0, 6 runs (114 atoms): 408 to 4,064 s each on 16 vCPUs (AMD EPYC, Intel Xeon).", "melt and quench of the film with PET-MAD, 16 runs (147 atoms): 1,257 to 2,269 s each on 4 vCPUs (AMD EPYC, Intel Xeon).", "relaxation of the sheet on the film with PET-MAD and D3, 16 runs (183 atoms): 307 to 753 s each on 4 vCPUs (AMD EPYC, Intel Xeon).", "r²SCAN+rVV10 relaxation of the stack in our DFT code, 16 runs (183 atoms): 97 to 170 s each on 16 vCPUs (AMD EPYC)."]}